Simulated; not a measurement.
{"material": "LiIrIn2", "structure_type": "space group Fm-3m", "space_group": "Fm-3m (225)", "method": "Plane-wave PAW DFT, on a perfect, fully ordered crystal. r²SCAN, PBEsol and RPBE each relaxed it at 0 K within its space group, and searched its primitive cell for a lower electronic or magnetic state. Each keeps its own lattice. The main method is r²SCAN, whose lattice and moments any further method takes, with no such search. Spin–orbit coupling is left out unless it's named. Each film or square line is a flawless single crystal at 295 K, with the bulk's bands, and with walls that are assumed to scatter every electron diffusely. Grain boundaries, liners, surface states and confinement are left out, so the narrowest widths only show that model's limit. It's solved in the relaxation-time approximation, in which each state takes the transport time of the nearest patch of the Fermi surface in the bulk's full Boltzmann solution for scattering by phonons. A mean is over 192 evenly spread orientations, as for long grains in series.", "lab_check": "This model passed its lab check on elemental metals' films. With diffuse faces the main method differed from 16 measured rises in resistivity of thin single-crystal films, of 6 elemental metals and nearly all from one laboratory, by 39% on average (12 too low), where our limit for passing is 50%, and gave about half of the one magnet's. It differed from 12 less certain values by a factor of 1.5 on average. An earlier study of this model missed a stricter limit on more films. Lines are unchecked. No compound has a firm check.", "conventional_cell_by_method": {"r²SCAN": {"a_A": 6.4797}, "PBEsol": {"a_A": 6.4456}, "RPBE": {"a_A": 6.5944}}, "primitive_cell_in_r²SCAN": {"vectors_A": [[0.0, 3.2399, 3.2399], [3.2399, 0.0, 3.2399], [3.2399, 3.2399, 0.0]], "fractional_sites": [["Li", 0.0, 0.0, 0.0], ["Ir", 0.5, 0.5, 0.5], ["In", 0.25, 0.25, 0.25], ["In", 0.75, 0.75, 0.75]]}, "largest_difference_from_a_fuller_solution_on_the_Cartesian_axes_at_5_to_20_nm_percent": {"r²SCAN": 0.5, "PBEsol": 0.5, "RPBE": 0.3, "r²SCAN with spin–orbit coupling": 0.3}, "widths_nm": [2, 3, 4, 5, 7, 10, 15, 20, 30, 50], "mean_resistivity_uohm_cm": {"r²SCAN": {"bulk": 8.98, "film": [29.7, 23.5, 20.2, 18.2, 15.7, 13.7, 12.1, 11.3, 10.5, 9.84], "line": [55.6, 40.4, 32.6, 27.9, 22.5, 18.4, 15.2, 13.5, 11.9, 10.7]}, "PBEsol": {"bulk": 8.75, "film": [29.2, 23.1, 19.9, 17.8, 15.4, 13.4, 11.8, 11.0, 10.2, 9.6], "line": [54.9, 39.8, 32.1, 27.5, 22.1, 18.0, 14.9, 13.3, 11.7, 10.4]}, "RPBE": {"bulk": 10.7, "film": [32.6, 26.0, 22.5, 20.3, 17.7, 15.6, 13.9, 13.1, 12.2, 11.6], "line": [59.2, 43.3, 35.2, 30.3, 24.7, 20.4, 17.0, 15.4, 13.7, 12.4]}, "r²SCAN with spin–orbit coupling": {"bulk": 10.5, "film": [32.5, 25.9, 22.4, 20.2, 17.5, 15.5, 13.8, 12.9, 12.1, 11.4], "line": [59.6, 43.5, 35.3, 30.4, 24.7, 20.3, 16.9, 15.2, 13.6, 12.3]}}, "least_and_most_of_the_orientations_tried_in_r²SCAN_uohm_cm": {"film": {"5 nm": [15.9, 19.6], "10 nm": [12.6, 14.6], "20 nm": [10.7, 11.7]}, "line": {"5 nm": [24.3, 30.1], "10 nm": [16.8, 19.6], "20 nm": [12.9, 14.2]}}, "by_top_face_in_r²SCAN_uohm_cm": {"(001), with the current along [110]": {"film": {"5 nm": 19.5, "10 nm": 14.6, "20 nm": 11.7}, "line": {"5 nm": 28.5, "10 nm": 18.5, "20 nm": 13.5}}, "(001), with the current at right angles to [110]": {"film": {"5 nm": 19.5, "10 nm": 14.6, "20 nm": 11.7}, "line": {"5 nm": 28.5, "10 nm": 18.5, "20 nm": 13.5}}, "(110), with the current along [1-10]": {"film": {"5 nm": 15.9, "10 nm": 12.6, "20 nm": 10.7}, "line": {"5 nm": 28.5, "10 nm": 18.5, "20 nm": 13.5}}, "(110), with the current at right angles to [1-10]": {"film": {"5 nm": 18.2, "10 nm": 13.9, "20 nm": 11.5}, "line": {"5 nm": 30.1, "10 nm": 19.6, "20 nm": 14.2}}, "(111), with the current along [10-1]": {"film": {"5 nm": 18.5, "10 nm": 13.7, "20 nm": 11.2}, "line": {"5 nm": 28.7, "10 nm": 18.7, "20 nm": 13.7}}, "(111), with the current at right angles to [10-1]": {"film": {"5 nm": 18.5, "10 nm": 13.7, "20 nm": 11.2}, "line": {"5 nm": 27.8, "10 nm": 18.2, "20 nm": 13.4}}}, "mean_resistivity_of_a_10_nm_line": {"range_across_methods_as_percent_of_their_mean": 12.0, "over_copper's_in_the_same_functional": {"r²SCAN": 2.27, "PBEsol": 2.25, "RPBE": 2.35, "r²SCAN with spin–orbit coupling": 2.5}}, "mean_resistivity_of_a_5_nm_line": {"range_across_methods_as_percent_of_their_mean": 10.0, "over_copper's_in_the_same_functional": {"r²SCAN": 1.93, "PBEsol": 1.91, "RPBE": 1.96, "r²SCAN with spin–orbit coupling": 2.09}}, "run_times": ["r²SCAN relaxation of the crystal, with a search for lower electronic states, in the DFT code (4 atoms): 52 s on 32 vCPUs (AMD EPYC).", "PBEsol relaxation of the crystal, with a search for lower electronic states, in the DFT code (4 atoms): 20 s on 32 vCPUs (AMD EPYC 9755).", "RPBE relaxation of the crystal, with a search for lower electronic states, in the DFT code (4 atoms): 18 s on 32 vCPUs (AMD EPYC).", "r²SCAN phonons and phonon-limited resistivity, in the DFT code (4 atoms): 45 s on one H100.", "PBEsol phonons and phonon-limited resistivity, in the DFT code (4 atoms): 45 s on one H100.", "RPBE phonons and phonon-limited resistivity, in the DFT code (4 atoms): 59 s on one H100.", "r²SCAN with spin–orbit coupling phonons and phonon-limited resistivity, in the DFT code (4 atoms): 107 s on one H100."]}